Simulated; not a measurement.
{"formula": "TaB2", "space_group": "P6/mmm", "property": "relaxed structure and ground state", "method": {"name": "BLYP", "program": "dft", "in_general": "The crystal is relaxed with density functional theory in a plane-wave PAW code, using BLYP, a GGA functional, with spin. DFT starts from a learned potential's guess (PET-MAD or PET-OMat) where that lies near the starting structure, and from the starting structure too where the guess goes far. A few collinear magnetic orders are tried wherever a moment survives, and the relaxation keeps the starting symmetry unless such an order lowers it. All this is at 0 K, for perfectly ordered crystals, without zero-point energy, spin–orbit coupling, a Hubbard U or long-range dispersion forces."}, "values": {"volume_Å3_per_atom": 9.5, "density_g_per_cm3": 11.8, "formation_energy_eV_per_atom": -0.49, "band_gap_eV": 0.0, "magnetic_order": "none"}, "structure": {"cell": {"a": 3.104, "c": 3.416}, "sites": [["Ta", "1a", 0, 0, 0], ["B", "2d", "1/3", "2/3", 0.5]], "relaxed_in": "BLYP", "starting_structure": "a measured one from the Crystallography Open Database", "before_relaxation": {"space_group": "P6/mmm", "cell": {"a": 3.098, "c": 3.24}, "sites": [["Ta", "1a", 0, 0, 0], ["B", "2d", "1/3", "2/3", 0.5]]}}, "measured": ["Measured at an unlisted temperature: a = 3.098 Å and c = 3.240 Å (Rieger et al., Monatshefte für Chemie - Chemical Monthly, 1965; COD 1510838). The relaxed volume is 5.8% larger."], "notes_on_the_results": {"notes": ["Relaxed TaB₂: space group P6/mmm, 3 atoms in the primitive cell, 9.50 Å³ per atom, 11.80 g/cm³", "Neighbours: Ta has 12 B at 2.48 Å and 8 Ta (6 at 3.10 and 2 at 3.42 Å). B has 3 B at 1.79 Å and 6 Ta at 2.48 Å.", "Formation energy: −0.490 eV per atom, from bcc Ta (space group Im-3m) and α-rhombohedral B (space group R-3m).", "Magnetism: no moments. No lower state came from starting with parallel spins.", "Band gap (BLYP): none, so it is a metal. The density of states at the Fermi level, averaged over about 0.1 eV, is 0.35 per eV per atom."]}, "run_times": {"this_calculation": ["BLYP single point, 4 runs (3 atoms): from 1 s (448 k-points, spin-polarised) to 2 s (1,210 k-points, spin-polarised, light settings) on 4 vCPUs (Intel Xeon), summing to 5 s.", "BLYP relaxation, 2 runs (3 atoms): 4 s (1,584 k-points, 6 steps) and 10 s (8,379 k-points, 5 steps) on 4 vCPUs (Intel Xeon).", "BLYP single point with band energies (3 atoms, 2,028 k-points, bands at 500 k-points): 3 s on 4 vCPUs (Intel Xeon).", "Together these used 88 vCPU-seconds."]}}